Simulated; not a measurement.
{"formula": "Ca2ZnAs2", "space_group": "Ibam", "property": "orbital make-up of the electronic states", "method": {"name": "r²SCAN, with Löwdin's projections of the states", "program": "our DFT code", "known_error": "In our tests on 61 crystals, our DFT code and VASP agreed within 0.05 eV on a centre and 1 point on a share nine times in ten, but another choice of orbitals often changes a share by 10 to 60% of itself, and typically moves a centre by 0.1 eV, or by 0.3 for an early metal's d and 0.7 for a metal's p."}, "notes": ["Our DFT code projects the states on free atoms' orbitals, made orthogonal by Löwdin's method, and our own script averages over energy, so counts and shares are approximate.", "A shell's centre is the mean energy of the middle 80% of its filled states, over all its element's atoms, and its marks are the means around their 10% and 90% points. Its count includes its share of the bonds, so a formally empty shell has one too.", "In our tests against measurement (in arXiv:1505.05245 and arXiv:2007.11150), r²SCAN put the d states of Zn and Cd 1.6 to 3.2 eV too high.", "Energies are from the valence-band top, and states are counted down to −17 eV. A shell may have gaps between its marks, so its centre is a mean and needn't be a level. Weight in a distant band can pull a mark far out, and the centre too.", "The shares of the highest filled and the lowest empty state are means over any states that are degenerate with them. Those within 0.3 eV can differ, since a flatter band nearby can outweigh that state.", "The rest of the states lies in shells that aren't named, such as most elements' outer s, or in no orbital, as between the atoms. Most metals' empty p shells aren't projected on, so their neighbours' counts and shares take in part of that weight.", "The empty d shell of Ca is projected on for the shares, and not for the counts.", "The d shell of Ca is wide enough to take in part of the neighbours' states, so its weight in the filled states can be too high."], "structure": {"cell": {"a": 6.377, "b": 12.195, "c": 6.087}, "sites": [["Ca", "8j", 0.1915, 0.3609, 0], ["Zn", "4a", 0, 0, 0.25], ["As", "8j", 0.2233, 0.1176, 0]], "relaxed_in": "r²SCAN", "starting_structure": "a guess, made by putting other elements into another crystal's structure, and relaxing or resizing it with learned potentials"}, "values": {"filled_shells": {"Zn 3d": {"electrons_per_atom": 10.0, "centre_eV": -7.5, "lower_mark_eV": -7.7, "upper_mark_eV": -7.4}, "As 4s": {"electrons_per_atom": 1.8, "centre_eV": -10.46, "lower_mark_eV": -11.2, "upper_mark_eV": -7.3}, "As 4p": {"electrons_per_atom": 4.9, "centre_eV": -2.11, "lower_mark_eV": -4.4, "upper_mark_eV": -0.8}}, "shares_within_0.3_eV_of_the_valence_band_top_percent": {"As 4p": 87, "Ca 3d": 8, "Zn 3d": 2, "the rest": 2}, "shares_within_0.3_eV_of_the_conduction_band_bottom_percent": {"Ca 3d": 52, "As 4p": 20, "the rest": 28}, "shares_of_the_highest_filled_state_percent": {"As 4p": 92, "Ca 3d": 3, "Zn 3d": 2, "As 4s": 1, "the rest": 2}, "shares_of_the_lowest_empty_state_percent": {"Ca 3d": 53, "As 4p": 22, "the rest": 25}}, "ground_state": {"method": "r²SCAN", "program": "our DFT code", "energy_above_hull_meV_per_atom": 37, "magnetic_order": "none"}, "notes_on_the_results": {"notes": ["The remaining notes are on the crystal's structure and ground state.", "The crystal lies 37 meV per atom above another structure of this formula, one built by analogy with a form of Ca₂CdAs₂, in space group Cmc2_1.", "At its size, the gap in r²SCAN is typically 20 to 40% too narrow, by our tests, and can be under half the real one."]}, "run_times": {"this_property": ["Our DFT code, r²SCAN single point with density of states, 2 runs (10 atoms, 6×6×6 k-mesh, 10×10×10 k-mesh for the density of states): 20 to 21 s each on 16 vCPUs (AMD EPYC).", "Of these, the runs added for the analysis of the shells (methods run: r²SCAN) used 5.6 vCPU-minutes.", "Of these, the runs added for the analysis of the band edges (methods run: r²SCAN) used 5.3 vCPU-minutes.", "A calculation may also rest on runs that weren't added for it."]}}